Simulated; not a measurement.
{"formula": "AgBiSnS4", "space_group": "Imma", "property": "spin–orbit splittings at the band edges", "method": {"name": "r²SCAN with spin–orbit coupling", "program": "dft", "known_error": "In our tests on 11 semiconductors with no atom heavier than tellurium, r²SCAN's split-off energies were typically 5% under the measured ones (in Carrier and Wei, arXiv:cond-mat/0403409), while its gaps are usually too narrow, and its spin splittings have had only one test against measurement (Sakano et al., arXiv:1205.3005)."}, "notes": ["The bands, and so the gap, were made self-consistent with spin–orbit coupling, with no atom moved.", "The crystal has an inversion, which with time reversal keeps every level twofold, so no band's spins are split.", "Coordinates of k are in the reciprocal axes of the conventional cell.", "The remaining notes are on the crystal's structure and ground state.", "r²SCAN+rVV10 puts Cu's and Ag's filled d levels too high, so such a compound's gap is typically 0.6 to 1.1 eV too narrow, and can close."], "values": {"r²SCAN_gap_without_the_coupling_eV": 0.4, "r²SCAN_gap_with_the_coupling_eV": 0.37, "valence_top_at": "zone-boundary point k = (0, 0, 1)", "conduction_bottom_at": "Γ", "valence_spin_splitting_meV": 0, "valence_spin_splitting_coefficient_α_eV_Å": 0, "conduction_spin_splitting_meV": 0, "conduction_spin_splitting_coefficient_α_eV_Å": 0}, "structure": {"cell": {"a": 7.722, "b": 7.891, "c": 11.138}, "sites": [["Ag", "4e", 0, 0.25, 0.6272], ["Bi", "4a", 0, 0, 0], ["Sn", "4c", 0.25, 0.25, 0.25], ["S", "8h", 0, 0.0242, 0.2522], ["S", "8i", 0.2527, 0.25, 0.0222]], "relaxed_in": "r²SCAN+rVV10", "starting_structure": "a calculated one from the Alexandria database"}, "ground_state": {"method": "r²SCAN+rVV10", "program": "dft", "energy_above_hull_meV_per_atom": 26, "magnetic_order": "none"}, "notes_on_the_results": {"notes": ["Without the coupling, neither edge is a threefold level that lies clear of the other bands, so no split-off energy is given."]}, "run_times": {"this_property": ["r²SCAN single point, 2 runs (14 atoms): 8 s (3×3×3 k-mesh) and 19 s (5×5×5 k-mesh) on 4 vCPUs (AMD EPYC).", "r²SCAN single point with band energies (14 atoms, 72 k-points, bands at 93 k-points): 13 s on 16 vCPUs (AMD EPYC).", "r²SCAN single point with band energies (14 atoms, 72 k-points, bands at 15 k-points): 18 s on 4 vCPUs (AMD EPYC).", "r²SCAN+SOC single point with band energies (14 atoms, 48 k-points, with a search for the band edges over many further k-points): 17 s on 16 vCPUs (AMD EPYC).", "Together these used 11 vCPU-minutes."]}}